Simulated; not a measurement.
{"formula": "Na2CrPuSe4", "space_group": "P2/m", "property": "band gap", "method": {"name": "HSE06, without phonons or spin–orbit coupling", "program": "dft", "known_error": "We have no test on such magnets, and in our tests on four magnetic dioxides of actinides HSE06 missed the measured gap by 0.3 eV on average."}, "notes": ["The least direct gap is taken within one spin.", "HSE06 can open a false gap in a magnetic chalcogenide, pnictide or intermetallic compound of V, Cr, Fe, Co or Ni that is really a metal, or make a real gap far too wide: in one of our tests three times the measured one.", "HSE06 with spin–orbit coupling isn't set up here for magnets.", "Spin–orbit coupling, which is left out, splits a partly filled f shell, and may change this gap markedly.", "Coordinates of k are in the reciprocal axes of the conventional cell.", "The remaining notes are on the crystal's structure and ground state.", "A partly filled 5f shell has several states in r²SCAN, and a calculation can end in one that is up to 0.1 eV per atom above the lowest, with another gap and another ranking of the magnetic orders.", "r²SCAN puts the filled 5f levels of plutonium too high and the empty ones too low, which can close a gap, and then makes its magnetic order unreliable.", "Without a U, r²SCAN can turn an insulating sulfide or selenide with moments into a metal, as r²SCAN did GaV₄S₈ in our tests, though most such metals had no gap in HSE06 either.", "r²SCAN can give a metal moments that are too large, or that the real one lacks, and can choose the wrong order."], "caution": "The crystal's structure or ground state is in some doubt; see the notes after the results.", "values": {"band_gap_eV": 0.33, "gap_type": "indirect", "valence_top_at": "Γ", "conduction_bottom_at": "zone-boundary point k = (0.5, 0, −0.5)", "least_direct_gap_eV": 0.58, "least_direct_gap_at": "zone-boundary point k = (0.5, 0, −0.5)", "band_gap_with_spin_orbit_eV": null}, "structure": {"cell": {"a": 6.899, "b": 4.03, "c": 7.265, "beta": 108.56}, "sites": [["Na", "1a", 0, 0, 0], ["Na", "1e", 0.5, 0.5, 0], ["Cr", "1f", 0, 0.5, 0.5], ["Pu", "1g", 0.5, 0, 0.5], ["Se", "2m", 0.2128, 0, 0.71], ["Se", "2n", 0.2332, 0.5, 0.2712]], "relaxed_in": "r²SCAN", "starting_structure": "a calculated one from the Alexandria database"}, "ground_state": {"method": "r²SCAN", "program": "dft", "energy_above_hull_meV_per_atom": 66, "band_gap_eV": 0.0, "band_gap_with_spin_orbit_eV": 0.0, "magnetic_order": "ferromagnetic", "kind_of_order_is_decided_in_this_method": false}, "notes_on_the_results": {"notes": ["Both edges belong to the majority spin.", "The remaining notes are on the crystal's structure and ground state.", "The ground state's moments on plutonium are the spins alone, without the orbital moments that spin–orbit coupling brings. The real moments on plutonium, and their order, may be quite different, or they may vanish.", "The magnetic order is undecided, since the lowest states are too close to rank with confidence.", "Spin–orbit coupling takes the ground state's density of states at the Fermi level from 0.12 to 0.16 per eV per atom."]}, "run_times": {"this_property": ["HSE06 single point with band energies, 3 runs (8 atoms, 80 k-points, spin-polarised): from 9.3 min to 18 min (both of those: bands at 9 k-points) on 16 vCPUs (Intel Xeon), summing to 42 min.", "PBEsol+U single point, 6 runs (8 atoms, 18 k-points, spin-polarised): 13 to 21 s each on 4 vCPUs (Intel Xeon), summing to 99 s.", "PBEsol+U search for the lowest filling of the orbitals (8 atoms, 18 k-points, spin-polarised, light settings): 2.7 min on 4 vCPUs (Intel Xeon).", "Together these used 12 vCPU-hours."]}}